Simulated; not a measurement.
{"formula": "Co3Rh4", "space_group": "I4/mmm", "property": "optical response and colour of a metal", "method": {"name": "r²SCAN", "program": "dft", "known_error": "In our tests on 21 metals, its reflectance near 633 nm missed the measured one by 4 percentage points in the median, but by 19 to 28 in copper, TiN and AuAl₂, and in an earlier test by 38 in VN."}, "notes": ["The spectrum is that of independent particles, without local fields or spin–orbit coupling. The free electrons' damping isn't calculated, but taken as 0.1 eV. The transitions between bands are smeared by 0.1 eV, and their lifetimes, which would smooth peaks and dips, are left out.", "A reflectance is a flat surface's at normal incidence, and the colour is that of its mirror reflection in daylight. They and ε are means over polarisations. The film is free-standing and has that mean ε, and the sunlight is AM1.5G. The sphere is far smaller than the wavelength, and a value for a range is a mean over photon energy.", "These are the figures of the magnetic order that is given, and can change much with that order. The plasma energy and colour can be far off if the moments are false.", "The lowest plasmon is taken as the first energy at which ε₁ rises through zero with an ε₂ under 2, or under 5 if that zero is sharp. The strongest peak of energy loss can lie far higher. Over 8 eV ε₁ often grazes zero, so the plasmon can be many eV wide, and another zero could have counted. Its energy hasn't been tested against measurement.", "The remaining notes are on the crystal's structure and ground state.", "r²SCAN puts the magnetic metals Cr, Fe and Co too low in energy beside many of their compounds, so one that has been made can seem unstable, most of all where that element is among its competing phases.", "r²SCAN can give a metal moments that are too large, or that the real one lacks, and can choose the wrong order."], "caution": "The crystal's structure or ground state is in some doubt; see the notes after the results.", "structure": {"cell": {"a": 2.718, "c": 24.344}, "sites": [["Co", "2a", 0, 0, 0], ["Co", "4e", 0, 0, 0.2792], ["Rh", "4e", 0, 0, 0.151], ["Rh", "4e", 0, 0, 0.4296]], "relaxed_in": "r²SCAN", "starting_structure": "a calculated one from the Alexandria database"}, "values": {"unscreened_plasma_energy_of_free_electrons_eV": 6.48, "least_unscreened_plasma_energy_over_polarisations_eV": 5.22, "polarisation_of_plasmon_and_onset": "across c", "lowest_plasmon_eV": 22.8, "interband_onset_eV": null, "reflectance_percent": {"450 nm": 66, "550 nm": 68, "633 nm": 70, "650 nm": 71}, "permittivity_at_633_nm": {"ε1": -16, "ε2": 28}, "interband_ε2": {"0.5 eV": 107, "0.75 eV": 67, "1 eV": 52, "1.25 eV": 44, "1.5 eV": 34, "2 eV": 26, "3 eV": 17, "5 eV": 5.2}, "plasmonic_quality_−ε1/ε2_at_633_nm": 0.56, "colour_CIELAB": {"L*": 86, "a*": 1, "b*": 2, "C*": 2}, "sunlight_absorbed_by_an_opaque_piece_percent": 26, "daylight_through_a_10_nm_film_percent": 16, "width_of_hyperbolic_range_eV": 0.0, "absorption_of_a_small_sphere_in_water_um2_per_um3": {"400 to 700 nm": 11, "700 to 1350 nm": 2.8}, "mean_interband_ε2_from_800_to_2500_nm": 57}, "ground_state": {"method": "r²SCAN", "program": "dft", "energy_above_hull_meV_per_atom": 60, "magnetic_order": "ferromagnetic"}, "notes_on_the_results": {"notes": ["The free electrons' plasma energy is 6.48 eV (7.0 across c and 5.2 along c). The plasmon is given for light polarised across c, where the crystal conducts best. That polarisation's ε₁ first rises through zero at 8.84 eV, but with an ε₂ of 2.1 that is too damped to count as a plasmon. With such a loss a zero counts only if its width is under a fifth of its energy, and this one's width is 5.78 eV. The lowest zero that is sharp, or has little loss, is the plasmon at 22.80 eV.", "For light polarised across c, the ε₂ of the transitions between bands is already over 1 at 0.3 eV, the lowest energy that is looked at, so no onset is given. A clear window, in which it stays under 1 just above the plasmon, is looked for only where the plasmon lies under 5 eV.", "At 633 nm, depending on the polarisation, it reflects 71% across c and 68% along c, a contrast of 3 points.", "The absorption of a small sphere of it in water has no strong, clear peak between 0.5 and 5 eV, but rises to 95 μm² per μm³ by 5 eV. The sphere's plasmon needs ε₁ near −3.5 and a small ε₂.", "The remaining notes are on the crystal's structure and ground state.", "The ground state leaves out spin–orbit coupling, which is strong on Rh, and can change or remove the moments, and with them the order and any gap."]}, "run_times": {"this_property": ["r²SCAN single point with independent-particle optics (7 atoms, 968 k-points, 132 bands, k·p interpolation between the k-points, spin-polarised): 4.2 min on 4 vCPUs (Intel Xeon)."]}}